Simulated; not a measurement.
{"formula": "Ge4Se9", "space_group": "Pca2_1", "property": "electric field gradients and quadrupole couplings", "method": {"name": "r²SCAN+rVV10", "program": "dft", "known_error": "In our tests on 74 crystals, 83 quadrupole couplings of various elements lay typically 10% from the measured ones, and within 25% four times in five, though small ones can be far off."}, "notes": ["The gradients are for atoms at rest. Vzz is the tensor's principal value of largest size. A coupling is the size of eQVzz/h, for the isotope's tabulated quadrupole moment Q (Stone, IAEA, INDC(NDS)-0833, 2021). A site's number counts its element's sites in the structure's order.", "The remaining notes are on the crystal's structure and ground state.", "The gap in r²SCAN+rVV10 is typically 20 to 30% too narrow, by our tests."], "caution": "Some of these results are doubtful; see the notes after them.", "values": {"sites": {"Ge1": {"Vzz_1e21_V_per_m2": 1.14, "asymmetry": 0.71, "Vzz_axis": "at 33° to its shortest bond (to Se)", "isotope": "73Ge", "quadrupole_coupling_size_MHz": 5.39, "highest_NQR_line_MHz": 0.861}, "Ge2": {"Vzz_1e21_V_per_m2": -1.04, "asymmetry": 0.43, "Vzz_axis": "at 49° to its shortest bond (to Se)", "isotope": "73Ge", "quadrupole_coupling_size_MHz": 4.94, "highest_NQR_line_MHz": 0.811}, "Ge3": {"Vzz_1e21_V_per_m2": 1.42, "asymmetry": 0.98, "isotope": "73Ge", "quadrupole_coupling_size_MHz": 6.73, "highest_NQR_line_MHz": 1.03}, "Ge4": {"Vzz_1e21_V_per_m2": 2.8, "asymmetry": 0.49, "Vzz_axis": "at 78° to its shortest bond (to Se)", "isotope": "73Ge", "quadrupole_coupling_size_MHz": 13.3, "highest_NQR_line_MHz": 2.17}, "Se1": {"Vzz_1e21_V_per_m2": -56.8, "asymmetry": 0.51}, "Se2": {"Vzz_1e21_V_per_m2": -44.0, "asymmetry": 0.31}, "Se3": {"Vzz_1e21_V_per_m2": -43.5, "asymmetry": 0.28}, "Se4": {"Vzz_1e21_V_per_m2": -54.9, "asymmetry": 0.49}, "Se5": {"Vzz_1e21_V_per_m2": -44.1, "asymmetry": 0.27}, "Se6": {"Vzz_1e21_V_per_m2": -44.7, "asymmetry": 0.35}, "Se7": {"Vzz_1e21_V_per_m2": -38.1, "asymmetry": 0.43}, "Se8": {"Vzz_1e21_V_per_m2": -40.7, "asymmetry": 0.36}, "Se9": {"Vzz_1e21_V_per_m2": -43.2, "asymmetry": 0.31}}}, "structure": {"cell": {"a": 17.842, "b": 7.03, "c": 12.094}, "sites": [["Ge", "4a", 0.0418, 0.1752, 0], ["Ge", "4a", 0.145, 0.6793, 0.498], ["Ge", "4a", 0.1691, 0.8101, 0.9217], ["Ge", "4a", 0.2261, 0.308, 0.934], ["Se", "4a", 0.0082, 0.329, 0.8312], ["Se", "4a", 0.0436, 0.8386, 0.9793], ["Se", "4a", 0.0525, 0.7569, 0.6317], ["Se", "4a", 0.1093, 0.8286, 0.3295], ["Se", "4a", 0.149, 0.2954, 0.0922], ["Se", "4a", 0.1466, 0.341, 0.4809], ["Se", "4a", 0.1774, 0.5366, 0.8083], ["Se", "4a", 0.2157, 0.0538, 0.8058], ["Se", "4a", 0.2432, 0.7878, 0.0811]], "relaxed_in": "r²SCAN+rVV10", "starting_structure": "a measured one from the Crystallography Open Database"}, "ground_state": {"method": "r²SCAN+rVV10", "program": "dft", "energy_above_hull_meV_per_atom": 6, "magnetic_order": "none"}, "notes_on_the_results": {"notes": ["By Löwdin's projections, Ge1's p orbital along the axis of Vzz holds 0.74 electrons, and the two across it 0.75 each on average; Ge3's p orbital along the axis of Vzz holds 0.75 electrons, and the two across it 0.76 each on average; Ge4's p orbital along the axis of Vzz holds 0.74 electrons, and the two across it 0.76 each on average. These counts move charge from anions to cations, so they compare only between sites with like neighbours, and to about 0.03 electron. In our tests an imbalance of under 0.2 electron followed the gradient poorly.", "Where the asymmetry is near 1, Vzz's sign and axis say little."]}, "run_times": {"this_property": ["r²SCAN+rVV10 single point with electric field gradients (52 atoms, 36 k-points): 2.0 min on 16 vCPUs (AMD EPYC).", "r²SCAN+rVV10 single point (52 atoms, 36 k-points): 3.1 min on 16 vCPUs (AMD EPYC).", "Together these used 82 vCPU-minutes."]}}